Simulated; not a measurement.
{"formula": "Be(OH)2", "space_group": "P2_12_12_1", "property": "second-order optical susceptibility", "method": {"name": "r²SCAN perturbation theory to third order, for the electrons at low frequency with the ions held", "program": "The DFT code, with our own scripts for the figures over directions", "known_error": "In our tests on 17 crystals with gaps over 1.5 eV in r²SCAN, a main entry was typically 15% from the one measured with infrared light and at worst 3 times it, in NaNO₂, and small entries were far rougher."}, "notes": ["The response has local fields but no excitons, and keeps r²SCAN's own gap, which is about 6.2 eV on its k-mesh, though a mesh can miss the band edges.", "d is half of χ⁽²⁾, in Voigt's notation with x, y and z along a, b and c. Symmetry, and Kleinman's at low frequency, gives the entries that aren't listed, and all change sign in the inverted crystal.", "A powder's d is Kurtz and Perry's root mean square over orientations, which ignores phase matching. The largest d is a size, without its sign.", "Miller's ratio is the powder's d over the cube of the mean linear susceptibility.", "The groups that contain hydrogen are held in one orientation here. In a real crystal such groups often turn or are disordered, which can average their share of the effect away.", "The remaining notes are on the crystal's structure and ground state.", "The gap in r²SCAN is typically 20 to 30% too narrow, by our tests."], "structure": {"cell": {"a": 4.506, "b": 4.632, "c": 6.964}, "sites": [["Be", "4a", 0.0373, 0.1992, 0.1265], ["O", "4a", 0.1573, 0.9059, 0.2274], ["O", "4a", 0.1811, 0.6099, 0.5513], ["H", "4a", 0.1443, 0.0781, 0.7822], ["H", "4a", 0.2277, 0.4067, 0.5701]], "relaxed_in": "r²SCAN", "starting_structure": "a measured one from the Crystallography Open Database"}, "values": {"powder_d_pm_per_V": 0.34, "largest_d_with_pump_and_harmonic_polarised_alike_pm_per_V": 0.46, "light_polarised_for_that_d": "at θ = 55° from z and φ = 45° from x", "d_pm_per_V": {"d14": -0.4}, "refractive_indices_for_light_polarised": {"along a": 1.558, "along b": 1.549, "along c": 1.547}, "miller_ratio_pm_per_V": 0.122}, "measured": ["Measured: refractive index 1.544 (behoite (β), mean or single listed index)."], "ground_state": {"method": "r²SCAN", "program": "dft", "energy_above_hull_meV_per_atom": 0, "magnetic_order": "none"}, "run_times": {"this_property": ["r²SCAN DFPT Raman tensors and χ⁽²⁾ with their ground state (20 atoms, 48 k-points, 75-point k-mesh for the density and further k-points of its own for the field's response): 22 s on 16 vCPUs (Intel Xeon)."]}}